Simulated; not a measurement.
{"material": "Pnma CsPbBr₃(010) on C2/m Al₂O₃(100)", "family": "junctions of semiconductors and insulators", "design": {"substrate": "Al2O3 C2/m", "film": "CsPbBr3", "fit": 1}, "method": "One abrupt interface between two stoichiometric slabs in vacuum, at 0 K, with the film strained to the substrate. Indices are on the axes of each space group's standard setting. Each crystal was relaxed beforehand in r²SCAN+rVV10 in VASP. The learned potential PET-MAD ranked its faces and endings, and with D3 chose the arrangement, and but for magnetic metals and some other magnets set the film's thinning and inner displacements and each slab's far face, which DFT holds as they are. r²SCAN+rVV10 in our DFT code (PAW, 480 eV, dipole correction) relaxed up to 6 Å on each side of the interface, and the same atoms of each slab alone, for up to three pairs of endings. The values are those of the pair with the highest work of separation less the cost of its two cuts, which is the potential's less what the bare slabs gain in DFT. Band edges are those of the unstrained bulk crystals in HSE06, plus any spin–orbit shift, lined up by the atoms' potentials in each slab's middle, and followed to the interface along any field there. The spin–orbit shifts of CsPbBr₃ are HSE06's own, on that build. They're how far the whole zone's edges move, against the mean potential, when the coupling is turned on.", "check_against_measurements": {"summary": "The valence offsets were compared with published measurements on 103 pairs, whatever face was measured, and the conduction offsets on 40, many of them derived from measured gaps. They were 0.91 and 0.93 eV off (root mean square). Half of the valence offsets were within 0.38 eV, but 19 missed by over 1 eV, and the worst by 3.9 eV. Sorted afterwards, those with a face that is said to be made neutral by a partly filled plane, or with a warning of a field, did no better than predicting no change, and those with a gap of over 6 eV were about 1.2 eV off. The work and the dipole are unchecked. About a fifth of the library was added after this comparison: most of its magnets, ordered alloys and semimetals, every crystal of over 24 atoms, and those with Pr, Nd or a noble gas.", "properties": {"valence offset": {"bar": "missed, with a mean error in a change of 0.92 eV, against a bar of 0.35 and 1.76 for predicting no change", "least_change_taken_as_resolved": "0.95 eV"}, "conduction offset": {"bar": "missed, with a mean error in a change of 0.70 eV, against a bar of 0.35 and 1.42 for predicting no change", "least_change_taken_as_resolved": "0.95 eV"}}}, "known_limit": "Our DFT code often warns that a k-mesh, which is shifted off Γ, lacks the crystal's symmetry. For 107 bulk crystals with that warning, the HSE06 gaps were within 0.1 eV of VASP's. Its effect on the slabs is untested.", "warnings": ["Nothing tests how far the two crystals would react in time, or whether this interface could be grown. Other faces, endings or oxygen contents can give very different values."], "caution": "Some of these results are doubtful; see the notes after them.", "substrate": {"formula": "Al2O3", "space_group": "C2/m", "lattice_lengths_A": [11.754, 2.903, 5.61], "face": "(100)", "cells_in_the_ending": 1, "outer_planes_before_relaxing": "AlO₂, Al at 0.9 Å, O₂ at 2.0 Å", "on_the_relaxed_bare_face": "each element's outermost atom lies at a depth of 0.0 Å for O and 0.3 Å for Al", "hse06_gap_eV": 6.64, "r2scan_rvv10_gap_without_spin_orbit_coupling_eV": 5.57, "spin_orbit_coupling_included": false, "bare_ionisation_energy_eV": 7.94, "bare_electron_affinity_eV": 1.3}, "film": {"formula": "CsPbBr3", "space_group": "Pnma", "lattice_lengths_A": [8.429, 11.757, 7.938], "face": "(010)", "cells_in_the_ending": 1, "outer_planes_before_relaxing": "Br₂, Pb₂ at 0.4 Å, Br₂ at 0.8 Å", "on_the_relaxed_bare_face": "each element's outermost atom lies at a depth of 0.0 Å for Br, 0.3 Å for Pb and 3.2 Å for Cs", "note": "The lattice lengths are the unstrained crystal's, and the bare levels the strained film's.", "hse06_gap_eV": 1.47, "r2scan_rvv10_gap_without_spin_orbit_coupling_eV": 2.33, "spin_orbit_coupling_included": true, "bare_ionisation_energy_eV": 5.94, "bare_electron_affinity_eV": 4.47}, "fit": "1 cell of CsPbBr₃(010) on 4 of Al₂O₃(100), with [001] along [021], in 65.1 Å² and 200 atoms; the film is strained by +2.1% and −4.7% in the plane and +0.8% along its normal", "values": {"valence_offset_eV": 2.71, "conduction_offset_eV": -2.46, "work_of_separation_J_per_m2": 0.42, "shortest_distance_across_A": 2.78, "interface_dipole_eV": 0.71, "alignment": "straddling (type I), with the lower conduction edge in CsPbBr₃ and the higher valence edge in CsPbBr₃"}, "standard_errors": {"work_of_separation_J_per_m2": 0.01, "valence_offset_eV": 0.12, "conduction_offset_eV": 0.12, "interface_dipole_eV": 0.84, "shortest_distance_across_A": 0.01}, "definitions": {"valence_offset_eV": "The film's valence edge less the substrate's.", "conduction_offset_eV": "The film's conduction edge less the substrate's.", "work_of_separation_J_per_m2": "The energy to part the interface into two relaxed slabs, with the film still strained.", "shortest_distance_across_A": "The shortest distance between an atom of the substrate and one of the film.", "interface_dipole_eV": "How far joining raises the film's levels against the substrate's, from where a common vacuum level puts them.", "standard_errors": "Rough allowances for tied endings, a field in a slab, charge in r²SCAN's bands or a semimetal's gap on the k-mesh. They aren't statistical, and leave out the method's own error."}, "search": ["the learned potential PET-MAD, with D3's dispersion, relaxed 32 placings of 2 pairs of endings, and has a work of separation of 0.39 J/m² for this one", "Al₂O₃ ends, before relaxing and in one cell of its face, in AlO₂, Al at 0.9 Å, O₂ at 2.0 Å", "CsPbBr₃ ends, before relaxing and in one cell of its face, in Br₂, Pb₂ at 0.4 Å, Br₂ at 0.8 Å"], "other_endings": ["in the same DFT with CsPbBr₃ ending in Cs₂Br₂, Br₂ at 2.5 Å, Pb₂ at 2.9 Å, which ranks 0.02 J/m² behind: valence offset +2.47 eV, conduction offset −2.70 eV, dipole −0.98 eV and work of separation 0.39 J/m², with a bare ionisation energy of 4.49 eV for CsPbBr₃ and Br–Al nearest across (its joined cell's furthest atom, of Br, moved 0.42 Å)", "another pair of endings ties with the first, in this ranking or in the potential's alone, so its values could have come first"], "bonding": "shortest distance across 2.78 Å (Br–Al, the film's atom first); contacts within 1.17 times their covalent radii and 0.7 Å of both atoms' shortest: Br–Al 1.5 per nm² at 2.78 Å", "structure": {"cell_A": [[5.806, 5.61, 0.0], [-5.806, 5.61, 0.0], [0.0, 0.0, 57.6]], "symbols": "O O Al Al O O Al Al O O O O Al Al O O Al Al O O O O Al Al O O Al Al O O O O Al Al O O Al Al O O O O Al Al O O Al Al O O O O Al Al O O Al Al O O O O Al Al O O Al Al O O O O Al Al O O Al Al O O O O Al Al O O Al Al O O O O Al Al O O Al Al O O O O Al Al O O Al Al O O O O Al Al O O Al Al O O O O Al Al O O Al Al O O O O Al Al O O Al Al O O O O Al Al O O Al Al O O O O Al Al O O Al Al O O Cs Cs Br Br Br Br Pb Pb Br Br Cs Cs Br Br Br Br Pb Pb Br Br Cs Cs Br Br Br Br Pb Pb Br Br Cs Cs Br Br Br Br Pb Pb Br Br", "substrate_atoms": 160, "positions_from_the_learned_potential_A": [[-1.45, 6.75, 6.65], [4.35, 4.31, 6.67], [2.9, 5.53, 6.9], [-1.45, 8.33, 7.48], [-2.9, 8.31, 8.5], [2.9, 5.56, 8.72], [4.35, 5.52, 9.69], [-2.9, 8.41, 10.38], [-1.45, 9.57, 10.47], [-1.45, 7.06, 10.58], [-2.9, 8.25, 12.33], [-0.0, 5.72, 12.45], [-1.45, 6.89, 12.5], [2.9, 4.16, 13.26], [-1.45, 9.72, 14.25], [-1.45, 7.02, 14.36], [-2.9, 6.97, 15.34], [4.35, 4.23, 16.1], [2.9, 5.41, 16.15], [-0.0, 8.49, 16.27], [-1.45, 9.67, 18.03], [-1.45, 7.14, 18.16], [-2.9, 8.32, 18.2], [4.35, 5.59, 18.97], [2.9, 5.54, 19.95], [2.9, 2.83, 20.06], [-1.45, 8.39, 21.04], [-2.9, 5.66, 21.81], [-1.45, 6.84, 21.85], [4.35, 4.31, 21.98], [2.91, 5.49, 23.74], [0.0, 8.58, 23.83], [-1.45, 9.76, 23.91], [-2.9, 7.02, 24.61], [-1.45, 6.99, 25.58], [4.36, 4.23, 25.8], [0.01, 9.83, 26.79], [-1.44, 7.01, 27.4], [-0.01, 8.25, 27.64], [-0.01, 5.78, 27.67], [-4.35, 6.75, 6.65], [1.45, 4.31, 6.67], [0.0, 5.53, 6.9], [1.45, 2.72, 7.48], [0.0, 2.7, 8.5], [0.0, 5.56, 8.72], [1.45, 5.52, 9.69], [0.0, 2.8, 10.38], [1.45, 3.97, 10.47], [1.45, 1.45, 10.58], [0.0, 2.64, 12.33], [-2.9, 5.72, 12.45], [-4.35, 6.89, 12.5], [0.0, 4.16, 13.26], [1.45, 4.11, 14.25], [1.45, 1.41, 14.36], [-0.0, 1.36, 15.34], [1.45, 4.23, 16.1], [-0.0, 5.41, 16.15], [2.9, 2.88, 16.27], [1.45, 4.06, 18.03], [1.45, 1.53, 18.16], [-0.0, 2.71, 18.2], [1.45, 5.59, 18.97], [0.0, 5.54, 19.95], [-0.0, 2.83, 20.06], [1.45, 2.78, 21.04], [0.0, 0.05, 21.81], [-4.35, 6.84, 21.85], [1.45, 4.31, 21.98], [0.0, 5.48, 23.73], [2.9, 2.98, 23.84], [1.45, 4.14, 23.9], [-0.01, 1.41, 24.65], [-4.34, 6.99, 25.6], [1.45, 4.24, 25.79], [2.9, 4.22, 26.78], [1.45, 1.4, 27.42], [-2.89, 8.25, 27.65], [-2.88, 5.78, 27.67], [1.45, 6.75, 6.65], [-4.35, 4.31, 6.67], [0.0, 11.14, 6.9], [1.45, 8.33, 7.48], [0.0, 8.31, 8.5], [0.0, 11.17, 8.72], [-4.35, 5.52, 9.69], [0.0, 8.41, 10.38], [1.45, 9.57, 10.47], [1.45, 7.06, 10.58], [0.0, 8.25, 12.33], [2.9, 5.72, 12.45], [1.45, 6.89, 12.5], [-0.0, 9.77, 13.26], [1.45, 9.72, 14.25], [1.45, 7.02, 14.36], [-0.0, 6.97, 15.34], [-4.35, 4.23, 16.1], [-0.0, 11.02, 16.15], [-2.9, 2.88, 16.27], [1.45, 9.67, 18.03], [1.45, 7.14, 18.16], [-0.0, 8.32, 18.2], [-4.35, 5.59, 18.97], [-0.0, 11.15, 19.95], [-0.0, 8.44, 20.06], [1.45, 8.39, 21.04], [0.0, 5.66, 21.81], [1.45, 6.84, 21.85], [-4.35, 4.31, 21.98], [-0.0, 11.1, 23.74], [-2.9, 2.97, 23.85], [1.45, 9.75, 23.9], [0.0, 7.03, 24.61], [1.45, 6.99, 25.6], [-4.36, 4.24, 25.79], [-2.91, 4.22, 26.78], [1.45, 7.01, 27.42], [2.89, 8.26, 27.64], [2.89, 5.77, 27.67], [4.35, 6.75, 6.65], [-1.45, 4.31, 6.67], [-2.9, 5.53, 6.9], [-1.45, 2.72, 7.48], [2.9, 8.31, 8.5], [-2.9, 5.56, 8.72], [-1.45, 5.52, 9.69], [2.9, 8.41, 10.38], [-1.45, 3.97, 10.47], [-1.45, 1.45, 10.58], [2.9, 8.25, 12.33], [-0.0, 0.11, 12.45], [4.35, 6.89, 12.5], [-2.9, 4.16, 13.26], [-1.45, 4.11, 14.25], [-1.45, 1.41, 14.36], [2.9, 6.97, 15.34], [-1.45, 4.23, 16.1], [-2.9, 5.41, 16.15], [-0.0, 2.88, 16.27], [-1.45, 4.06, 18.03], [-1.45, 1.53, 18.16], [2.9, 8.32, 18.2], [-1.45, 5.59, 18.97], [-2.9, 5.54, 19.95], [-2.9, 2.83, 20.06], [-1.45, 2.78, 21.04], [2.9, 5.66, 21.81], [4.35, 6.84, 21.85], [-1.45, 4.31, 21.98], [-2.9, 5.48, 23.73], [-0.0, 2.97, 23.85], [-1.45, 4.14, 23.91], [2.92, 7.02, 24.65], [4.36, 6.99, 25.64], [-1.45, 4.25, 25.8], [0.01, 4.22, 26.79], [-1.45, 1.41, 27.51], [0.02, 2.65, 27.63], [0.02, 0.17, 27.66], [0.87, 7.43, 50.72], [0.91, 1.87, 50.74], [3.87, 4.11, 50.95], [-1.5, 4.63, 50.95], [3.4, 7.15, 48.35], [-4.57, 5.0, 48.28], [4.13, 4.33, 48.0], [-1.67, 4.36, 48.01], [-0.87, 7.15, 47.52], [1.24, 3.66, 47.62], [1.55, 6.7, 44.96], [-4.05, 6.88, 44.96], [4.55, 4.72, 44.96], [-1.95, 3.93, 44.96], [1.28, 3.71, 42.37], [-0.91, 7.16, 42.44], [-1.63, 4.35, 42.0], [4.18, 4.35, 42.0], [-4.53, 5.0, 41.62], [3.45, 7.15, 41.55], [0.99, 7.61, 39.03], [0.8, 1.82, 39.03], [3.81, 3.98, 39.03], [-1.31, 4.76, 39.03], [3.45, 7.15, 36.51], [-4.53, 5.0, 36.44], [4.18, 4.35, 36.07], [-1.63, 4.35, 36.07], [-0.91, 7.16, 35.62], [1.27, 3.7, 35.7], [1.54, 6.97, 33.04], [1.32, 1.34, 33.03], [4.34, 4.58, 33.1], [-1.66, 3.93, 33.1], [1.36, 4.19, 30.73], [-1.48, 7.04, 31.03], [-1.58, 4.32, 30.13], [4.22, 4.16, 30.12], [1.36, 9.77, 30.63], [-1.44, 1.43, 30.31]], "relaxed_positions_A": [[-1.45, 6.75, 6.65], [4.35, 4.31, 6.67], [2.9, 5.53, 6.9], [-1.45, 8.33, 7.48], [-2.9, 8.31, 8.5], [2.9, 5.56, 8.72], [4.35, 5.52, 9.69], [-2.9, 8.41, 10.38], [-1.45, 9.57, 10.47], [-1.45, 7.06, 10.58], [-2.9, 8.25, 12.33], [0.0, 5.72, 12.45], [-1.45, 6.89, 12.5], [2.9, 4.16, 13.26], [-1.45, 9.72, 14.25], [-1.45, 7.02, 14.36], [-2.9, 6.97, 15.34], [4.35, 4.23, 16.1], [2.9, 5.41, 16.15], [0.0, 8.49, 16.27], [-1.45, 9.67, 18.03], [-1.45, 7.14, 18.16], [-2.9, 8.32, 18.2], [4.35, 5.59, 18.97], [2.9, 5.54, 19.95], [2.9, 2.83, 20.06], [-1.45, 8.39, 21.04], [-2.9, 5.66, 21.81], [-1.45, 6.84, 21.85], [4.35, 4.31, 21.98], [2.9, 5.49, 23.74], [-0.0, 8.58, 23.84], [-1.45, 9.75, 23.92], [-2.9, 7.02, 24.62], [-1.45, 6.99, 25.6], [4.35, 4.23, 25.8], [0.01, 9.82, 26.8], [-1.45, 7.01, 27.42], [-0.01, 8.24, 27.63], [-0.01, 5.78, 27.66], [-4.35, 6.75, 6.65], [1.45, 4.31, 6.67], [0.0, 5.53, 6.9], [1.45, 2.72, 7.48], [0.0, 2.7, 8.5], [0.0, 5.56, 8.72], [1.45, 5.52, 9.69], [0.0, 2.8, 10.38], [1.45, 3.97, 10.47], [1.45, 1.45, 10.58], [0.0, 2.64, 12.33], [-2.9, 5.72, 12.45], [-4.35, 6.89, 12.5], [0.0, 4.16, 13.26], [1.45, 4.11, 14.25], [1.45, 1.41, 14.36], [0.0, 1.36, 15.34], [1.45, 4.23, 16.1], [0.0, 5.41, 16.15], [2.9, 2.88, 16.27], [1.45, 4.06, 18.03], [1.45, 1.53, 18.16], [0.0, 2.71, 18.2], [1.45, 5.59, 18.97], [0.0, 5.54, 19.95], [0.0, 2.83, 20.06], [1.45, 2.78, 21.04], [0.0, 0.05, 21.81], [-4.35, 6.84, 21.85], [1.45, 4.31, 21.98], [0.0, 5.48, 23.73], [2.9, 2.97, 23.84], [1.45, 4.14, 23.91], [-0.01, 1.41, 24.66], [-4.34, 6.99, 25.61], [1.45, 4.24, 25.79], [2.9, 4.22, 26.79], [1.45, 1.4, 27.43], [-2.89, 8.25, 27.64], [-2.89, 5.78, 27.67], [1.45, 6.75, 6.65], [-4.35, 4.31, 6.67], [0.0, 11.14, 6.9], [1.45, 8.33, 7.48], [0.0, 8.31, 8.5], [0.0, 11.17, 8.72], [-4.35, 5.52, 9.69], [0.0, 8.41, 10.38], [1.45, 9.57, 10.47], [1.45, 7.06, 10.58], [0.0, 8.25, 12.33], [2.9, 5.72, 12.45], [1.45, 6.89, 12.5], [0.0, 9.77, 13.26], [1.45, 9.72, 14.25], [1.45, 7.02, 14.36], [0.0, 6.97, 15.34], [-4.35, 4.23, 16.1], [0.0, 11.02, 16.15], [-2.9, 2.88, 16.27], [1.45, 9.67, 18.03], [1.45, 7.14, 18.16], [0.0, 8.32, 18.2], [-4.35, 5.59, 18.97], [0.0, 11.15, 19.95], [0.0, 8.44, 20.06], [1.45, 8.39, 21.04], [0.0, 5.66, 21.81], [1.45, 6.84, 21.85], [-4.35, 4.31, 21.98], [-0.0, 11.1, 23.74], [-2.9, 2.96, 23.86], [1.45, 9.75, 23.92], [0.0, 7.02, 24.63], [1.44, 6.99, 25.61], [-4.36, 4.24, 25.79], [-2.91, 4.22, 26.79], [1.45, 7.01, 27.43], [2.89, 8.25, 27.63], [2.89, 5.77, 27.66], [4.35, 6.75, 6.65], [-1.45, 4.31, 6.67], [-2.9, 5.53, 6.9], [-1.45, 2.72, 7.48], [2.9, 8.31, 8.5], [-2.9, 5.56, 8.72], [-1.45, 5.52, 9.69], [2.9, 8.41, 10.38], [-1.45, 3.97, 10.47], [-1.45, 1.45, 10.58], [2.9, 8.25, 12.33], [0.0, 0.11, 12.45], [4.35, 6.89, 12.5], [-2.9, 4.16, 13.26], [-1.45, 4.11, 14.25], [-1.45, 1.41, 14.36], [2.9, 6.97, 15.34], [-1.45, 4.23, 16.1], [-2.9, 5.41, 16.15], [0.0, 2.88, 16.27], [-1.45, 4.06, 18.03], [-1.45, 1.53, 18.16], [2.9, 8.32, 18.2], [-1.45, 5.59, 18.97], [-2.9, 5.54, 19.95], [-2.9, 2.83, 20.06], [-1.45, 2.78, 21.04], [2.9, 5.66, 21.81], [4.35, 6.84, 21.85], [-1.45, 4.31, 21.98], [-2.9, 5.48, 23.73], [-0.0, 2.96, 23.86], [-1.45, 4.13, 23.92], [2.91, 7.02, 24.66], [4.35, 6.99, 25.65], [-1.45, 4.24, 25.8], [0.01, 4.22, 26.8], [-1.45, 1.4, 27.52], [0.02, 2.64, 27.62], [0.01, 0.17, 27.65], [0.84, 7.46, 50.7], [0.88, 1.89, 50.72], [3.83, 4.13, 50.93], [-1.54, 4.65, 50.94], [3.36, 7.17, 48.33], [-4.61, 5.03, 48.26], [4.09, 4.36, 47.99], [-1.71, 4.38, 48.0], [-0.91, 7.17, 47.51], [1.2, 3.68, 47.6], [1.51, 6.72, 44.94], [-4.09, 6.91, 44.94], [4.51, 4.75, 44.94], [-1.98, 3.96, 44.94], [1.24, 3.73, 42.35], [-0.95, 7.18, 42.42], [-1.66, 4.37, 41.98], [4.14, 4.37, 41.98], [-4.56, 5.02, 41.61], [3.42, 7.17, 41.53], [0.96, 7.63, 39.01], [0.76, 1.84, 39.01], [3.77, 4.0, 39.02], [-1.35, 4.79, 39.01], [3.41, 7.17, 36.49], [-4.56, 5.02, 36.42], [4.14, 4.37, 36.05], [-1.67, 4.37, 36.05], [-0.95, 7.18, 35.61], [1.24, 3.73, 35.68], [1.54, 6.96, 33.07], [1.4, 1.32, 33.06], [4.36, 4.56, 33.05], [-1.67, 3.96, 33.06], [1.36, 4.18, 30.71], [-1.45, 7.04, 30.91], [-1.59, 4.3, 30.15], [4.21, 4.18, 30.15], [1.36, 9.77, 30.58], [-1.42, 1.43, 30.3]], "largest_force_eV_per_A": 0.056}, "notes_on_the_results": {"warnings": ["The joined cell has rearranged, moving an atom of Br in CsPbBr₃ by 1.2 Å, and another search could end elsewhere.", "The calculated cell of CsPbBr₃ differs in shape from its measured one by over 5%, so the fit and the strains may not be the real crystal's.", "The comparison with measurements had no search of the whole zone, and took every spin–orbit shift from r²SCAN, so it doesn't test how the edges of CsPbBr₃ are found here."]}, "run_times": ["structure search with the learned potential PET-MAD and D3 (200 atoms): 666 s on 16 vCPUs (AMD EPYC).", "r²SCAN+rVV10 potentials and edges of a bulk crystal in our DFT code, 2 runs (10 to 20 atoms): 5 to 8 s each on 16 vCPUs (AMD EPYC, Intel Xeon).", "HSE06 band edges of a bulk crystal in our DFT code (10 atoms): 27 s on 16 vCPUs (Intel Xeon).", "HSE06 band edges of a bulk crystal in our DFT code (20 atoms): 24 s on 60 vCPUs (AMD EPYC).", "r²SCAN+rVV10 relaxation of a slab in our DFT code, 5 runs (40 to 200 atoms): 28 to 1,046 s each on 16 vCPUs (AMD EPYC, Intel Xeon).", "r²SCAN+rVV10 single point of a slab in our DFT code, 5 runs (40 to 200 atoms): 43 to 612 s each on 16 vCPUs (AMD EPYC, Intel Xeon).", "HSE06 band edges of Al₂O₃, at listed points and over the zone, in our DFT code (10 atoms): 12 s on 16 vCPUs (Intel Xeon).", "HSE06 band edges of CsPbBr₃, at listed points and over the zone, in our DFT code (20 atoms): 19 s on 16 vCPUs (AMD EPYC).", "HSE06 band edges of CsPbBr₃ over the zone, without and with spin–orbit coupling, each started from r²SCAN, in our DFT code (20 atoms): 194 s on 16 vCPUs (Intel Xeon)."]}